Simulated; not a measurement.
{"formula": "Tb11Pd4In9", "space_group": "Cmmm", "property": "Bader charges", "method": {"name": "r²SCAN, with Bader's analysis of the density", "program": "our DFT code", "known_error": "In our tests on ten compounds of lanthanides with 4f in the core, our DFT code's charge on the lanthanide was 0.03 to 0.08 e higher than VASP's, and no other element's differed by more."}, "notes": ["Sites are numbered by element in the order of the structure's list, and are given only where an element's atoms differ by 0.05 e or more.", "A Bader charge is not an oxidation state: in a salt it's usually smaller, and in an alloy it also counts how the atoms share the space.", "Our own script averages the atoms' charges, and gives any maximum of the density on a bond between two like atoms of a non-metal or metalloid to those atoms.", "Electrons between the atoms, as in an electride, count as an atom's unless the density has a maximum there.", "The remaining notes are on the crystal's structure and ground state.", "Tb is calculated as trivalent, with its 4f electrons held in the core, so their moment and levels are left out. Its PAW file is pslibrary's, regenerated with an added f projector that was set by agreement with VASP."], "caution": "The crystal's structure or ground state is in some doubt; see the notes after the results.", "structure": {"cell": {"a": 14.605, "b": 21.963, "c": 3.679}, "sites": [["Tb", "2a", 0, 0, 0], ["Tb", "4g", 0.3087, 0, 0], ["Tb", "4i", 0, 0.1607, 0], ["Tb", "4i", 0, 0.3725, 0], ["Tb", "8p", 0.2431, 0.171, 0], ["Pd", "8q", 0.1526, 0.3988, 0.5], ["In", "2c", 0.5, 0, 0.5], ["In", "8q", 0.1042, 0.2629, 0.5], ["In", "8q", 0.1453, 0.0711, 0.5]], "relaxed_in": "r²SCAN", "starting_structure": "a calculated one from the Materials Project"}, "values": {"mean_charges_e": {"Tb": 1.38, "Pd": -1.51, "In": -1.02}, "charges_of_unlike_sites_e": {"Tb1": 1.26, "Tb2": 1.52, "Tb3": 1.24, "Tb4": 1.52, "Tb5": 1.35, "In1": -0.68, "In2": -1.07, "In3": -1.05}, "mean_basin_volumes_Å3": {"Tb": 19.2, "Pd": 25.0, "In": 31.0}}, "ground_state": {"method": "r²SCAN", "program": "our DFT code", "energy_above_hull_meV_per_atom": 0, "magnetic_order_without_4f_moments": "ferromagnetic", "kind_of_order_is_decided_in_this_method": false}, "notes_on_the_results": {"notes": ["The remaining notes are on the crystal's structure and ground state.", "The magnetic order is undecided, since the lowest states are too close to rank with confidence. DFT often gives a metal weak moments, outside its 4f shells, that the real one lacks, so this one's may not be real. In the real crystal, ordered 4f spins can induce such weak moments, and set their order."]}, "run_times": {"this_property": ["Our DFT code, r²SCAN single point with Bader charges (24 atoms, 168 k-points, spin-polarised): 2.1 min on 16 vCPUs (AMD EPYC)."]}}